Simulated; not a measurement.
{"formula": "HfSiO4", "space_group": "I4_1/amd", "property": "point defect", "of": {"defect": "Al on Si's site"}, "method": {"name": "DD-RSH-CAM supercell at one k-point, with the atoms relaxed from where r²SCAN left them after a search in PBEsol (or, for a state with two separate holes, where PBEsol+U then moved them), and corrected for its size, with r²SCAN's changes of energy in a larger supercell of 252 atoms", "program": "VASP 6.6.1, with our DFT code for the band gap and the permittivities, and pydefect 0.10.1 for the correction", "known_error": "Four deep acceptors' levels were 0.4 to 1.2 eV deeper than measured; those tests had no larger supercell and no relaxation in the hybrid. No level for a second hole on a separate O was checked against measurement."}, "notes": ["Charges from +1 to −1 were calculated, in a supercell of 96 atoms whose images lie 11.1 Å apart. There, at one mean-value k-point, away from Γ, VASP relaxed nine defect structures with PBEsol, and then, with r²SCAN, the best at each charge that the defect held. A relaxation stops, often at its first step in the second functional, once it is predicted to gain under 4 meV more in the first or 8 meV in the second, and that gain is counted. One that runs out of steps may have up to 50 meV left. The size correction (after Kumagai and Oba) uses a static permittivity of 11.6.", "The remaining notes are on the crystal's structure and ground state.", "The gap in r²SCAN is typically 20 to 30% too narrow, by our tests."], "structure": {"origin_choice": 2, "cell": {"a": 6.582, "c": 5.971}, "sites": [["Hf", "4a", 0, 0.75, 0.125], ["Si", "4b", 0, 0.25, 0.375], ["O", "16h", 0, 0.0654, 0.1949]], "relaxed_in": "r²SCAN", "starting_structure": "a measured one from the Crystallography Open Database"}, "values": {"host_band_gap_eV": 8.92, "stable_charges": [1, 0, -1], "further_charges_may_be_stable": true, "transition_levels": [{"charges": "+1/0", "above_valence_band_eV": 1.49, "below_conduction_band_eV": 7.43}, {"charges": "0/-1", "above_valence_band_eV": 1.99, "below_conduction_band_eV": 6.93}], "capture_of_a_carrier": {"charge_before": 0, "captures": "electron", "zero_phonon_line_eV": 6.93, "relaxation_energy_eV": 1.59, "mean_phonon_energy_meV": 59, "huang_rhys_factor": 26.7, "classical_barrier_to_nonradiative_capture_eV": 4.5, "emission_peak_if_radiative_eV": 5.35, "emission_width_at_300_K_eV": 0.8}}, "ground_state": {"method": "r²SCAN", "program": "our DFT code", "energy_above_hull_meV_per_atom": 0, "magnetic_order": "none"}, "notes_on_the_results": {"notes": ["VASP then relaxed the perfect cell and four of the defect's structures in DD-RSH-CAM, on the same lattice. The perfect cell's atoms moved by up to 0.01 Å, which gained 0.12 eV, and the defect's structures were given the same moves beforehand. The valence-band top is the perfect cell's highest level, moved by r²SCAN's step from its k-point to the true top. The gap of 8.92 eV is DD-RSH-CAM's by our DFT code on r²SCAN's structure, less the 0.03 eV by which relaxing narrowed it at the cell's k-point. These values leave out spin–orbit coupling, which hardly changes the ground state's gap. DD-RSH-CAM's share of exact exchange falls from 100% at short range to 27% at long range, which is the inverse of the crystal's electronic permittivity, and is half way between at 0.3 Å. Where a band edge is made of d levels whose shell isn't full, DD-RSH-CAM's gap can be far too wide: by 1 to 3 eV in the monoxides from MnO to NiO (Liu et al., 2020, J. Phys.: Condens. Matter 32, 015502). In our tests it is 0.7 eV too wide in TiO₂, whose shell is empty, and in LiCoO₂, whose cobalt has no moment, it is 6.5 eV where HSE06 gives 4.2.", "With r²SCAN, VASP also relaxed the states that are stable or nearly so in a larger supercell, of 252 atoms whose images lie 14.5 Å apart, and corrected them likewise. That changed their energies by −0.02 eV at 0 and +0.01 eV at −1. DD-RSH-CAM wasn't run in that cell, and its energies at those charges are given the same changes.", "At a charge of +1, DD-RSH-CAM was also run on a state with two holes on separate O atoms and parallel spins, which PBEsol and r²SCAN seldom keep. For its structure, VASP relaxed the state at a charge of 0 in PBEsol with a Hubbard U of 7 eV on O's 2p shell. It then started a second hole on each of two likely O atoms nearby, in turn, and kept the lowest result. The atoms' moves as that hole settled were added to the structure that the hybrid has at 0, and the hybrid relaxed them from there. No energy here includes the U. That state takes the same change from the larger supercell as the state at a charge of 0. With its holes 2.8 Å apart, and both 1.7 Å from the defect, it lies 1.15 eV below the search's own state at a charge of +1, and so is the one that counts. The search's state has no spin, and holds both holes in an O–O bond of 1.52 Å, a peroxide. The search may have missed a peroxide on another pair of O atoms that is lower than either state. That would put the second hole's level further above the valence-band top, and could leave the charge between the two levels unstable. The separate holes were calculated on no other pair of O atoms, nor with opposed spins, so a state with two holes may lie lower than any here. Nor was a third hole started on a further O, which might add a level.", "As the Fermi level rises through the gap, the defect's charge goes from +1 to 0, then −1. (+1/0) lies 1.49 eV above the valence-band top and 7.43 eV below the conduction-band bottom. (0/−1) lies 1.99 eV above the valence-band top and 6.93 eV below the conduction-band bottom.", "Counting from the valence-band top, the study from r²SCAN's energies, in HSE06's gap of 7.2 eV, has (0/−1) at 1.15 eV. That puts (0/−1) 6.09 eV below HSE06's conduction-band bottom. That study's energy at a charge of 0 isn't plain r²SCAN's, whose self-interaction tends to spread a carrier. The trapped hole's energy is taken from its orbital, as calculated in the same structure without that carrier.", "At a charge of −1, it has 4 O at 1.73 Å, where Si had 4 O at 1.62 Å. At a charge of 0, with one unpaired electron and 85% of the atoms' spin on one O, it has 4 O at 1.70 to 1.84 Å, where Si had 4 O at 1.62 Å. At a charge of +1, with two unpaired electrons and 84% of the atoms' spin on two O, it has 4 O at 1.67 to 1.80 Å, where Si had 4 O at 1.62 Å, and lies 0.3 Å off the site.", "The defect's own relaxation in DD-RSH-CAM gained 0.01 eV at +1, 0.04 eV at 0 and 0.01 eV at −1. With self-interaction taken out, the study in r²SCAN traps a hole 1.15 eV from the valence-band top, at a charge of 0. Methods can differ by half an eV or more on such a carrier, even on one structure.", "At a charge of 0 the defect can capture an electron from the conduction-band bottom, which frees 6.93 eV. The atoms then move, by 3.1 amu^½ Å in mass-weighted distance, and give 1.59 eV to phonons, so the emission peaks at 5.35 eV. Of that relaxation, 0.38 eV is the correction for the cell's size, mostly for the ions' polarisation beyond it. The motion and its forces are only those within the cell. By the forces that set off that motion, the phonons' mean energy is 59 meV, and so the Huang–Rhys factor is 27. That makes the band 0.72 eV wide at half its height in the cold, and 0.80 eV at 300 K. The two states' parabolas cross 4.5 eV up, which is the classical barrier to capture without light. Any error in DD-RSH-CAM's gap passes into these energies. Stiff modes rule the phonons' mean energy, so the Huang–Rhys factor is a lower bound. This hybrid's light wasn't checked against measurement.", "Except in the state with two separate holes, each charge's spin was chosen in PBEsol, at a k-point that splits degenerate levels, so a higher one may be the true one. Only the nearest neighbours are listed, so longer bonds may be left out.", "In the study in r²SCAN, the defect traps its first hole 0.79 eV more deeply than the perfect crystal does, and in the hybrid it binds its second 0.50 eV less deeply than its first. So the last hole at a charge of +1 may be bound hardly more deeply, if at all, than one that traps itself in the perfect crystal: it may belong or pass to the host, and that charge may not be stable."]}, "run_times": {"this_property": ["Our DFT code, r²SCAN DFPT permittivity and Born charges with their ground state (12 atoms, 4×4×4 k-mesh, further k-points of its own for the field's response): 7 s on 4 vCPUs (AMD EPYC 9R45).", "Our DFT code, RPA@r²SCAN dielectric matrix at one q-point with its ground state (12 atoms, 4 k-points, 1,161 empty bands, 150 eV screening cutoff): 13 s on 16 vCPUs (AMD EPYC).", "Our DFT code, DD-RSH-CAM single point (12 atoms, 45 k-points): 21 s on 16 vCPUs (AMD EPYC).", "Our DFT code, DD-RSH-CAM's screened stand-in single point with band energies (12 atoms, 45 k-points, bands at 6 k-points): 49 s on 16 vCPUs (AMD EPYC).", "Our DFT code, r²SCAN single point (12 atoms, 4×4×4 k-mesh): 4 s on 4 vCPUs (AMD EPYC 9R45).", "Our DFT code, HSE06 single point with band energies (12 atoms, 45 k-points, bands at 6 k-points): 41 s on 16 vCPUs (AMD EPYC).", "Our DFT code, r²SCAN single point with band energies (12 atoms, 192 k-points, bands at 4 k-points): 10 s on 4 vCPUs (AMD EPYC).", "Our DFT code, r²SCAN DFPT Γ-point phonons, permittivity and Born charges with their ground state (12 atoms, 4×4×4 k-mesh, further k-points of its own for the field's response): 31 s on 4 vCPUs (AMD EPYC 9R45).", "pydefect, finite-size charge corrections, 18 runs: 2 to 4 s each on 4 vCPUs, summing to 44 s.", "Its runs, timed or not, include those on the perfect crystal, and the semilocal search for the defect's structures."]}}